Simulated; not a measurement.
{"formula": "BiTaTe2", "space_group": "P1", "property": "Bader charges", "method": {"name": "r²SCAN+rVV10, with Bader's analysis of the density", "program": "our DFT code", "known_error": "In our tests on over 100 crystals, our DFT code's and VASP's mean charges of an element differed by 0.01 e in the median, and by about 0.3 e at most, in perchlorates, where our DFT code's match a calculation with all the electrons."}, "notes": ["Sites are numbered by element in the order of the structure's list, and are given only where an element's atoms differ by 0.05 e or more.", "A Bader charge is not an oxidation state: in a salt it's usually smaller, and in an alloy it also counts how the atoms share the space.", "Our own script averages the atoms' charges, and gives any maximum of the density on a bond between two like atoms of a non-metal or metalloid to those atoms.", "Electrons between the atoms, as in an electride, count as an atom's unless the density has a maximum there.", "The values leave out spin–orbit coupling."], "values": {"mean_charges_e": {"Bi": 0.21, "Ta": 1.06, "Te": -0.64}, "charges_of_unlike_sites_e": {"Bi1": 0.27, "Bi2": 0.16, "Te1": -0.67, "Te2": -0.56, "Te3": -0.63, "Te4": -0.69}, "mean_basin_volumes_Å3": {"Bi": 36.0, "Ta": 15.9, "Te": 31.9}}, "structure": {"cell": {"a": 3.534, "b": 6.631, "c": 9.925, "alpha": 84.41, "beta": 88.83, "gamma": 89.47}, "sites": [["Bi", "1a", 0, 0, 0], ["Bi", "1a", 0.1272, 0.5505, 0.0712], ["Ta", "1a", 0.1627, 0.1232, 0.5065], ["Ta", "1a", 0.6649, 0.76, 0.518], ["Te", "1a", 0.1484, 0.8276, 0.7232], ["Te", "1a", 0.1693, 0.5282, 0.3705], ["Te", "1a", 0.6531, 0.3476, 0.6654], ["Te", "1a", 0.6815, 0.0514, 0.3011]], "relaxed_in": "r²SCAN+rVV10", "starting_structure": "a calculated one from the Alexandria database"}, "ground_state": {"method": "r²SCAN+rVV10", "program": "our DFT code", "energy_above_hull_meV_per_atom": 76, "magnetic_order": "none"}, "run_times": {"this_property": ["Our DFT code, r²SCAN+rVV10 single point with Bader charges (8 atoms, 384 k-points): 22 s on 16 vCPUs (AMD EPYC)."]}}